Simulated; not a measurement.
{"formula": "Sc3HfZr", "space_group": "C2/m", "property": "orbital make-up of the electronic states", "method": {"name": "r²SCAN, with Löwdin's projections of the states", "program": "our DFT code", "known_error": "In our tests on 61 crystals, our DFT code and VASP agreed within 0.05 eV on a centre and 1 point on a share nine times in ten, but another choice of orbitals often changes a share by 10 to 60% of itself, and typically moves a centre by 0.1 eV, or by 0.3 for an early metal's d and 0.7 for a metal's p."}, "notes": ["Our DFT code projects the states on free atoms' orbitals, made orthogonal by Löwdin's method, and our own script averages over energy, so counts and shares are approximate.", "A shell's centre is the mean energy of the middle 80% of its filled states, over all its element's atoms, and its marks are the means around their 10% and 90% points. Its count includes its share of the bonds, so a formally empty shell has one too.", "Energies are from the Fermi level, and states are counted down to −17 eV. A shell may have gaps between its marks, so its centre is a mean and needn't be a level. Weight in a distant band can pull a mark far out, and the centre too.", "Densities of states are of both spins, and are converged to about 5%, except beside narrow peaks and in dips. Those at the Fermi level are averaged over about 0.1 eV, so beside a steep edge they take in its tail.", "The rest of the states lies in shells that aren't named, such as most elements' outer s, or in no orbital, as between the atoms. Most metals' empty p shells aren't projected on, so their neighbours' counts and shares take in part of that weight.", "The d shell of Sc is wide enough to take in part of the neighbours' states, so its weight in the filled states and at the Fermi level can be too high.", "These states are calculated without spin–orbit coupling, which would split Hf 5d."], "values": {"filled_shells": {"Sc 3d": {"electrons_per_atom": 1.8, "centre_eV": -0.94, "lower_mark_eV": -2.2, "upper_mark_eV": -0.1}, "Hf 5d": {"electrons_per_atom": 3.2, "centre_eV": -1.13, "lower_mark_eV": -2.4, "upper_mark_eV": -0.2}, "Zr 4d": {"electrons_per_atom": 3.3, "centre_eV": -1.21, "lower_mark_eV": -2.4, "upper_mark_eV": -0.3}}, "states_at_the_fermi_level_per_eV_per_atom": 1.33, "mean_states_per_eV_per_atom_in_ranges_from_the_fermi_level": {"−1.5 to 0 eV": 1.26, "−0.3 to 0 eV": 1.41, "0 to 0.3 eV": 1.2, "0 to 1.5 eV": 1.31}, "shares_at_the_fermi_level_percent": {"Sc 3d": 52, "Hf 5d": 16, "Zr 4d": 16, "the rest": 16}, "states_at_the_fermi_level_per_eV_per_atom_of_its_element": {"Sc 3d": 1.16, "Hf 5d": 1.09, "Zr 4d": 1.07}}, "structure": {"cell": {"a": 15.024, "b": 3.191, "c": 10.929, "beta": 114.18}, "sites": [["Sc", "4i", 0.1207, 0, 0.2337], ["Sc", "4i", 0.165, 0, 0.5468], ["Sc", "4i", 0.2126, 0, 0.8546], ["Hf", "4i", 0.4752, 0, 0.3481], ["Zr", "4i", 0.4285, 0, 0.0496]], "relaxed_in": "r²SCAN", "starting_structure": "a calculated one from the Alexandria database"}, "ground_state": {"method": "r²SCAN", "program": "our DFT code", "energy_above_hull_meV_per_atom": 65, "magnetic_order": "none"}, "notes_on_the_results": {"notes": ["Within 1.5 eV of the Fermi level the density of states, per eV and atom and averaged over about 0.1 eV, is highest (1.77) at +1.45 eV. Within 1.5 eV of the Fermi level it is lowest (0.93) at −1.30 eV."]}, "run_times": {"this_property": ["Our DFT code, r²SCAN single point with density of states (10 atoms, 12×12×12 k-mesh, 21×21×21 k-mesh for the density of states): 3.0 min on 16 vCPUs (AMD EPYC)."]}}